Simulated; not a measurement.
{"formula": "ZnSe", "space_group": "F-43m", "property": "the optical frequencies, with the atoms that move in each", "method": {"name": "lattice dynamics at Γ, starting from the crystal as relaxed in PBE0", "program": "our DFT code", "run_in": "PBE0", "as_run": ["Our DFT code calculated the vibrations at Γ by perturbation theory in PBE0, for the relaxed crystal."], "in_general": "The harmonic frequencies at the zone centre of the primitive cell are calculated in the ground state's own method and magnetic order, for a metal or an insulator. They leave out the longitudinal shift, anharmonicity and the rest of the zone, so they can't show that a crystal is stable. Against 15 or more crystals' measurements, r²SCAN's and HSE06's highest frequency was typically 2 or 3% off, more if soft. Our DFT code gives the force constants, or VASP the forces on displaced atoms, from which our own scripts take them. The scripts impose the crystal's symmetry and the acoustic sum rule, and find the modes."}, "notes": ["Our DFT code calculated the vibrations at Γ by perturbation theory in PBE0, for the relaxed crystal."], "values": {"lowest_optical_vibration_at_Γ_in_cm⁻¹": 203, "highest_vibration_at_Γ_without_the_longitudinal_shift_in_cm⁻¹": 203}, "structure": {"cell": {"a": 5.697}, "sites": [["Zn", "4a", 0, 0, 0], ["Se", "4c", 0.25, 0.25, 0.25]], "relaxed_in": "PBE0", "starting_structure": "a measured one from the Crystallography Open Database"}, "notes_on_the_results": {"notes": ["Optical vibrations at Γ in cm⁻¹: 203 (×3). Its kinetic energy is 55% Zn and 45% Se. In a polar crystal these are the transverse frequencies.", "Each element's frequency in cm⁻¹, if one of its atoms moved in every primitive cell, all in step, with the other atoms held, as a root mean square over sites and directions: Zn 150 and Se 137. The root mean square of all the frequencies at Γ, with the three acoustic ones as zero, is 144 cm⁻¹."]}, "run_times": {"this_calculation": ["Our DFT code, PBE0 DFPT Γ-point phonons with their ground state (2 atoms, 7×7×7 k-mesh): 33 s on 16 vCPUs (Intel Xeon)."]}}